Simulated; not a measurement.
{"formula": "Ba2GaGeN", "space_group": "P2_1/m", "property": "Seebeck coefficient against doping and temperature", "of": {"carriers": "holes"}, "method": {"name": "Boltzmann equation at a constant relaxation time, on HSE06's bands with spin–orbit coupling, as our own script fitted them to its levels and r²SCAN's", "program": "The DFT code and BoltzTraP2 26.3.1", "known_error": "In our tests on five undoped semimetals at 300 K, it had the wrong sign in two, and missed the measured coefficients by 8 to 79 μV/K, while it gave another, Fe₂VAl, a false gap of about 1 eV. In later tests with the DFT code on ScAs and WSi₂, whose bands overlap by over 1 eV, it had the right signs, and missed their small coefficients by up to 7 μV/K. In our tests on 16 doped crystals with gaps under 1 eV in r²SCAN, it missed 66 measured coefficients by 20 μV/K in the median, and nine in ten by under 70. Our checks add no k-points between the lines that a note describes, so a value can occasionally be off by several times what they show, above all where many bands cross near an edge, as in a supercell."}, "notes": ["The undoped values hang on the gap, and the coefficient above all on the assumption that electrons and holes have the same relaxation time. At 300 K they hold only for a perfect crystal, since a real one's defects can outnumber so few carriers.", "Each mass is that of one parabolic band with as many holes and the same conductivity or Seebeck coefficient. Those are of the holes alone, and count the undoped crystal's own among them.", "While one sign of carrier conducts, the coefficient depends on how the relaxation time changes with energy, and not on its length. The second set of values has scattering in proportion to the density of states, which in doped crystals missed measurements by more, nearly always falling short, and sometimes had the wrong sign.", "The highest power factor is sought among the dopings of 10¹⁷ to 10²¹ per cm³ that give the coefficient the carriers' own sign, and leave the Fermi level within 0.5 eV of the gap.", "Doping only moves the Fermi level in the static crystal's bands, which is crude at 10²¹ per cm³. Phonon drag and polarons are left out, and whether the crystal can be so doped or so heated isn't calculated."], "caution": "Some of these results are doubtful; see the notes after them.", "structure": {"cell": {"a": 7.246, "b": 4.184, "c": 9.265, "beta": 108.86}, "sites": [["Ba", "2e", 0.1887, 0.25, 0.3819], ["Ba", "2e", 0.2033, 0.25, 0.9609], ["Ga", "2e", 0.5398, 0.25, 0.754], ["Ge", "2e", 0.6575, 0.25, 0.297], ["N", "2e", 0.8146, 0.25, 0.8281]], "relaxed_in": "r²SCAN+rVV10", "starting_structure": "a measured one from the Crystallography Open Database"}, "values": {"net_doping_per_cm3": [1e+18, 1e+19, 1e+20, 1e+21], "seebeck_coefficient_microvolt_per_K": {"300 K": [486, 290, 108, 27], "600 K": [239, 342, 167, 52], "900 K": [112, 204, 208, 79]}, "seebeck_coefficient_with_scattering_by_density_of_states_microvolt_per_K": {"300 K": [456, 262, 94, -68], "600 K": [235, 319, 146, -35], "900 K": [131, 201, 173, -9]}, "seebeck_coefficient_by_axis_microvolt_per_K": {"best conducting": {"300 K": [487, 291, 108, 26], "600 K": [346, 351, 169, 53], "900 K": [222, 274, 212, 78]}, "second": {"300 K": [481, 286, 102, 27], "600 K": [-137, 292, 153, 37], "900 K": [-218, -80, 174, 62]}, "third": {"300 K": [null, null, null, null], "600 K": [-387, null, null, null], "900 K": [-306, -335, null, null]}}, "conductivity_over_relaxation_time_1e18_per_ohm_m_s": {"300 K": [0.11, 1.1, 11, 65], "600 K": [0.33, 1.1, 10, 61], "900 K": [1.6, 2.0, 9.1, 55]}, "conductivity_over_relaxation_time_by_axis_1e18_per_ohm_m_s": {"best conducting": {"300 K": [0.31, 3.1, 30, 180], "600 K": [0.79, 3.0, 28, 170], "900 K": [3.8, 4.9, 25, 150]}, "second": {"300 K": [0.03, 0.29, 2.7, 8.3], "600 K": [0.14, 0.28, 2.4, 9.1], "900 K": [0.8, 0.71, 2.0, 8.8]}, "third": {"300 K": [null, null, null, null], "600 K": [0.053, null, null, null], "900 K": [0.35, 0.26, null, null]}}, "undoped_seebeck_coefficient_microvolt_per_K": {"300 K": 267, "600 K": 145, "900 K": 99}, "undoped_seebeck_coefficient_with_scattering_by_density_of_states_microvolt_per_K": {"300 K": 210, "600 K": 151, "900 K": 120}, "undoped_seebeck_coefficient_by_axis_microvolt_per_K": {"best conducting": {"300 K": 490, "600 K": 288, "900 K": 212}, "second": {"300 K": -387, "600 K": -266, "900 K": -230}, "third": {"300 K": -524, "600 K": -363, "900 K": -304}}, "undoped_conductivity_over_relaxation_time_1e18_per_ohm_m_s": {"300 K": 0.003, "600 K": 0.29, "900 K": 1.6}, "undoped_conductivity_over_relaxation_time_by_axis_1e18_per_ohm_m_s": {"best conducting": {"300 K": 0.0069, "600 K": 0.66, "900 K": 3.7}, "second": {"300 K": 0.0015, "600 K": 0.15, "900 K": 0.82}, "third": {"300 K": 0.00066, "600 K": 0.065, "900 K": 0.36}}, "undoped_carriers_of_each_sign_per_cm3": {"300 K": 1.7e+16, "600 K": 1.8e+18, "900 K": 1.1e+19}, "fermi_level_below_the_valence_band_top_eV": {"300 K": [-0.08, -0.02, 0.07, 0.38], "600 K": [-0.18, -0.1, 0.05, 0.34], "900 K": [-0.19, -0.15, 0.0, 0.3]}, "conductivity_mass_in_electron_masses": {"300 K": [0.25, 0.25, 0.26, 0.44], "600 K": [0.27, 0.27, 0.28, 0.46], "900 K": [0.3, 0.3, 0.31, 0.51]}, "seebeck_mass_in_electron_masses": {"300 K": [0.95, 0.94, 0.85, 0.9], "600 K": [0.83, 0.82, 0.78, 0.89], "900 K": [0.79, 0.79, 0.78, 0.91]}, "highest_power_factor_over_relaxation_time_1e10_W_per_m_K2_s": {"300 K": 14, "600 K": 28, "900 K": 43}, "doping_at_that_power_factor_per_cm3": {"300 K": 5e+19, "600 K": 1e+20, "900 K": 2e+20}, "seebeck_coefficient_at_that_power_factor_microvolt_per_K": {"300 K": 159, "600 K": 164, "900 K": 159}, "gap_of_these_bands_eV": 0.37}, "ground_state": {"method": "r²SCAN+rVV10", "program": "dft", "energy_above_hull_meV_per_atom": 0, "magnetic_order": "none"}, "notes_on_the_results": {"notes": ["The bands are r²SCAN's, corrected by a fit to HSE06's own levels at 38 k-points. Near the edges the fit misses a point that is left out of it by about 2 meV, on average.", "The bands have a gap of 0.37 eV, against a gap of 0.12 eV in r²SCAN with spin–orbit coupling. HSE06 was made self-consistent on a thin k-mesh, which can widen a narrow gap by about 0.05 eV.", "Within 0.3 eV of their top, the valence bands have maxima at Γ (one valley).", "The sums count the calculated bands' states within 1.2 eV of the band edges, with BoltzTraP2's limit on the Fermi function's argument (fd._FD_XMAX) set to 60. For the second set, our script finds the mean squared velocity at each energy in bins of 0.005 meV, on up to eight randomly shifted k-meshes.", "BoltzTraP2 interpolated the bands from 1,677 k-points that symmetry leaves distinct, and misses further points near the edges by about 1 meV. The crystal's lattice planes lie up to 8.8 Å apart, so each k-point near a band edge was put on a line of 12 across the zone, at right angles to those planes. As a check, the sums were repeated with lines of half as many, and with a Fourier series that is smoother from one line to the next, each time with other random shifts. That changes the given tables of Seebeck coefficients and conductivities by 5% or less, with a coefficient's size taken as at least 86 μV/K and at most 500. The values along an axis are null wherever it conducts under 2% as well as the best, since the fit's errors of a few meV can exceed the bands' own dispersion along it.", "The undoped crystal's own electrons and holes change the coefficient by 10 μV/K or more up to 10¹⁹ per cm³ at 600 K and up to 10¹⁹ at 900 K, and the second set's often at heavier doping and lower temperature too. Those values hang on the gap, and on giving electrons and holes the same relaxation time.", "The values without an axis are for grains of all orientations side by side. In so low a symmetry the axes are the conductivity's principal ones, which are found anew at each doping and temperature. It can conduct under 5% as well along the second and along the third as it does at best, so the coefficient there is of little use, and a few carriers of the other sign can set it.", "The remaining notes are on the crystal's structure and ground state.", "In r²SCAN+rVV10, a gap as narrow as this crystal's is often half the real one, or less."]}, "run_times": {"this_property": ["r²SCAN single point, 2 runs (10 atoms): 8 s (36 k-points) and 14 s (144 k-points) on 4 vCPUs (AMD EPYC).", "r²SCAN single point with band energies (10 atoms, 96 k-points, bands at 160 k-points): 14 s on 16 vCPUs (AMD EPYC).", "r²SCAN single point with band energies, 2 runs (10 atoms, 96 k-points): 13 s (bands at 15 k-points) and 14 s (bands at 22 k-points) on 4 vCPUs (AMD EPYC).", "r²SCAN+SOC single point with band energies, 17 runs (10 atoms, 72 k-points): from 13 s (bands at 8 k-points) to 2.8 min (bands at 127 k-points) on 16 vCPUs, summing to 20 min.", "Gaussian-process model of a hybrid's correction to the bands, 3 runs: 2 s each on 4 vCPUs (Intel Xeon), summing to 6 s.", "HSE06+SOC single point with band energies, 2 runs (10 atoms, 18 k-points, light settings): 1.9 min (bands at 12 k-points) and 2.8 min (bands at 18 k-points) on 16 vCPUs (AMD EPYC).", "BoltzTraP2, band interpolation and Boltzmann transport, 3 runs (10 atoms, 6 bands): from 35 s to 70 s (both of those: 1,677 irreducible k-points) on 4 vCPUs (AMD EPYC), summing to 2.5 min.", "BoltzTraP2, band interpolation and search for valleys (10 atoms, 6 bands, 546 irreducible k-points): 16 s on 4 vCPUs (AMD EPYC).", "Together these used 6.9 vCPU-hours."]}}